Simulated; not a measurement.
{"film": "amorphous InGaZnO₄", "defect": "one added H", "method": "Plane-wave PAW DFT in VASP 6.6.1, with the potentials In_d, Ga_d_GW, Zn, O and H, at 450 eV, in a periodic amorphous cell of about 72 metal atoms, made self-consistent at the one k-point (¼, ¼, ¼). Each run begins with a rough one in PBEsol, which in a charged cell gives a BRMIX warning, as it starts from neutral atoms. Every run is a single point at a structure that r²SCAN relaxed in our DFT code, in a cell that a learned potential had quenched. A defect's structure is a minimum from a search about one site. It needn't be the lowest there, nor its charge the stable one. The cell has one defect for about 100 O, and a uniform background cancels any charge. Its O are matched to the perfect film's by the least movement, which also names any vacant site, and a distance from the defect is from the nearest of that site and its H. r²SCAN and LAK are meta-GGAs, and HSE06 is a screened hybrid. A shift is a core electron's binding energy, as XPS sees it, less its element's mean in the perfect cell. An initial-state shift has no hole, and is that of the depth of r²SCAN's 1s level, for the metals too. A shift with the hole comes from the cost in total energy of taking an electron from one atom's O 1s, In 3d, Ga 2p or Zn 2p shell and out of the cell, while the valence electrons relax, without spin, and the atoms and the other core electrons are held. That cost less the 1s level's depth is set against its mean over eight O, or two atoms of that metal, drawn at random from the perfect cell, and the difference is added to the initial-state shift. A defect's cell is aligned with the perfect one on the levels of the half of the atoms that lie furthest from the defect. The atoms described are any hydroxyl's O, the nearest metal to any H on metal and, where electrons are trapped, the nearby metal or pair of metals whose spheres gain most s electrons in r²SCAN. Beside an H, those must also match the metals that hold the electrons in our DFT code. If that leaves no O or no metal, the most changed one is added, which is that within 4 Å whose 1s level the defect moves most, up or down. In, Ga and Zn count as bonded to O within 2.65, 2.35 and 2.5 Å, and to H within 2.45, 2.2 and 2.25, and H to O within 1.3.", "film's_making": "The film is modelled by 8 cubic, periodic and stoichiometric cells of 168 atoms, with no surface and no hydrogen of their own. A learned potential cooled each from a melt, at 10 K/ps from 1,900 to 700 K, at no pressure. r²SCAN relaxed the cells to zero pressure, though a cube keeps a shear stress of about 1 GPa, and aged them: it put a vacancy (neutral, and +2) or a proton at each O, or a hydride beside each metal atom, relaxed, undid that and relaxed again, and kept any form that was over 0.04 eV lower with no O–O or metal–metal bond. A wider search can still find lower ones. A sputtered or ALD film isn't made so, and its structure may differ.", "known_errors": "An initial-state shift can have the wrong sign beside a defect: in our first 450 or so defects, r²SCAN's hole added 0.4 to 1.0 eV at a hydroxyl, and took 0.3 to 1.0 eV from a metal with trapped electrons, 0.2 ± 0.1 from a hydride's metal and 0.1 ± 0.2 from an O beside a vacancy. Beside a charged defect that was alone, with no free carriers, the shifts would be roughly 0.2 eV higher for each positive charge and lower for each negative one, which can be 100% of them, and that isn't added. The few drawn atoms leave the zero of the shifts with a hole unsure by about 0.04 eV, or 8% of a shift of 0.5 eV. In five defects' cells, a cutoff of 600 eV or four k-points moved r²SCAN's shifts by at most 0.01 eV, or 2% of their mean size. Between gases, such shifts were within about 5% of those of PySCF with all electrons, though each metal had only two or three gases. No larger cell was tried, and no second code has repeated a film.", "lab_check": "Against hydroxyls' measured O 1s shifts in eight crystalline hydroxides and oxyhydroxides, r²SCAN's were 14% (0.16 eV) off on average, mostly too small, which passes our bar of 25%. LAK's and HSE06's were 12% off. In amorphous InGaZnO₄, ZnGa₂O₄ and ZnAl₂O₄, seven separations of O 1s from a metal's line, less the same in that metal's own oxide, were 92% (0.23 eV) off in r²SCAN, which misses that bar, though the sources themselves scatter by 0.1 to 0.3 eV. The shifts of metal–metal bonds in GaSe and InSe had the right sign and were 33% too small, but are too few for a test. No shift at a vacancy or a hydride was checked.", "series": "XPS shifts: added H atoms in amorphous InGaZnO₄", "cell": {"name": "cell 6, site 149", "atoms_with_no_defect": "In24 Ga24 Zn24 O96", "side_Å": 12.75, "film's_density_g/cm³": 5.84}, "charge": "+1", "hydrogen_is": "a hydroxyl", "atoms_within_4_Å_of_the_defect_or_described_below,_by_their_numbers_in_this_cell,_xyz_in_Å": "H 168: 0.00 0.00 0.00; O 159: 0.25 0.74 -0.59; O 78: -0.68 -1.03 1.17; Ga 26: 0.39 -0.27 2.46; Zn 54: 1.59 0.22 -1.93; Zn 57: 0.62 2.53 0.51; O 129: 0.26 1.53 2.27; Ga 27: -1.67 1.88 -1.12; O 149: -2.69 0.04 -0.99; O 153: -2.08 1.90 0.87; Ga 33: -1.37 -2.61 0.46; In 4: -2.78 -0.14 1.17; In 19: -1.53 -0.86 -2.50; O 98: 0.57 -1.20 -2.89; O 144: -1.31 -2.62 -1.36; O 115: 2.16 -0.79 2.41; O 112: -1.34 1.26 -2.90; O 114: -0.49 3.32 -0.98; O 162: 1.97 -2.88 -0.56; Zn 69: 0.53 -2.99 -2.00; O 166: 2.43 2.90 -0.48; O 121: 3.55 0.07 -1.69; In 6: 2.49 -2.70 1.42", "about_this_form": ["The film doesn't go back once this defect is undone, so its changes include a lasting rearrangement."], "atoms": [{"line": "O 1s of atom 159", "is": "a hydroxyl's O", "neighbours_(and_how_many_O_each_metal_has)": "Zn at 1.96 Å (4 O), Zn at 2.14 Å (5 O), Ga at 2.30 Å (6 O); H at 0.983 Å", "from_the_defect_Å": 0.98, "in_the_perfect_film": "Ga at 1.83 Å (4 O), Zn at 1.89 Å (4 O), Zn at 2.05 Å (5 O)", "moved_from_there_Å": 0.67, "initial-state_shift_in_r²SCAN_eV": 0.17, "of_which_the_change_from_the_perfect_film_eV": 0.91, "shift_with_the_hole_eV": {"r²SCAN": 0.76, "LAK": 0.89, "HSE06": 0.72}}, {"line": "Ga 2p of atom 26", "is": "the most changed metal within 4 Å", "neighbours": "O at 1.82, 1.84, 1.84 and 1.90 Å; nearest metal In at 3.01 Å", "from_the_defect_Å": 2.5, "in_the_perfect_film": "O at 1.82, 1.83, 1.84 and 1.85 Å; nearest metal Zn at 2.81 Å", "moved_from_there_Å": 1.08, "initial-state_shift_in_r²SCAN_eV": 0.21, "of_which_the_change_from_the_perfect_film_eV": 0.68, "shift_with_the_hole_eV": {"r²SCAN": 0.24, "LAK": 0.22, "HSE06": 0.24}}], "other_atoms_within_4_Å": {"columns": "the atom (and its neighbours), its distance from the defect in Å, its initial-state shift in r²SCAN, and the change in that from the perfect film, in eV", "rows": ["O 78 (InGa2) 1.70 0.32 0.53", "Zn 54 (4 O) 2.51 -0.03 0.28", "Zn 57 (5 O) 2.66 -0.23 0.18", "O 129 (InGaZn2) 2.75 0.20 0.47", "Ga 27 (6 O, was 5 O) 2.75 -0.22 -0.10", "O 149 (In3Ga) 2.86 0.06 -0.01", "O 153 (In3Ga) 2.95 -0.18 0.00", "Ga 33 (4 O) 2.99 -0.06 0.16", "In 4 (6 O) 3.02 -0.16 0.14", "In 19 (5 O) 3.05 -0.13 0.02", "O 98 (InZn3) 3.18 0.09 0.01", "O 144 (InGaZn) 3.23 -0.29 -0.01", "O 115 (In2GaZn) 3.33 0.20 0.00", "O 112 (InGa2) 3.43 -0.38 -0.09", "O 114 (GaZn2) 3.50 -0.64 -0.10", "O 162 (InGaZn) 3.54 0.17 -0.01", "Zn 69 (4 O) 3.63 -0.32 -0.03", "O 166 (InGaZn2) 3.81 0.03 0.12", "O 121 (InZn3) 3.93 -0.04 0.06", "In 6 (5 O) 3.93 0.38 0.03"]}, "initial-state_shifts_in_r²SCAN_of_the_cell's_95_O_other_than_a_hydroxyl's": {"mean_change_from_the_perfect_film_of_the_12_within_4_Å_eV": 0.08, "greatest_eV": {"here": 0.78, "at_the_same_sites_in_the_perfect_film": 0.78}, "number_over_+0.8_eV": {"here": 0, "at_the_same_sites_in_the_perfect_film": 0}}, "rough_addition_to_the_shifts_beside_the_defect_if_it_were_alone,_with_no_background_or_free_carriers,_as_a_point_charge_in_the_film's_calculated_static_permittivity_eV": 0.2, "mean_seconds_for_one_hole_on_16_vCPUs,_with_the_last_two_starting_from_r²SCAN's_orbitals": {"the start in PBEsol": 243, "r²SCAN": 446, "LAK": 455, "HSE06": 2590}, "run_times": ["r²SCAN ground state, with core levels and field gradients, in VASP, 2 runs (168 to 169 atoms): 497 to 714 s each on 16 vCPUs (AMD EPYC, Intel Xeon).", "single points with a core hole in r²SCAN, then LAK, then HSE06, in VASP, 2 runs (169 atoms): 3,204 to 4,267 s each on 16 vCPUs (AMD EPYC, Intel Xeon).", "LAK ground state, with core levels and field gradients, in VASP (169 atoms): 710 s on 16 vCPUs (AMD EPYC).", "HSE06 ground state, with core levels and field gradients, in VASP (169 atoms): 3,873 s on 16 vCPUs (AMD EPYC)."]}